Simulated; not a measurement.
{"formula": "Co2Ge3", "space_group": "C2/c", "property": "plasma frequency and Fermi velocity", "method": {"name": "r²SCAN", "program": "The DFT code and BoltzTraP2 26.3.1", "known_error": "In our tests on 28 metals, its plasma frequencies missed the measured ones by 13% in the median and were mostly too high, most of all in the magnets Fe and FeSn, at 1.7 and 2.6 times the measured."}, "notes": ["BoltzTraP2 interpolated the bands from 396 irreducible k-points. The sums over the Fermi surface are at 300 K, without spin–orbit coupling. The plasma frequency is Drude's, unscreened. All electrons are taken to have one mean free path λ, which isn't calculated. Correlations that make electrons heavier are left out.", "These are the figures of the magnetic order that is given, and can change much with that order.", "The remaining notes are on the crystal's structure and ground state.", "r²SCAN puts the magnetic metals Cr, Fe and Co too low in energy beside many of their compounds, so one that has been made can seem unstable, most of all where that element is among its competing phases."], "caution": "The crystal's structure or ground state is in some doubt; see the notes after the results.", "structure": {"cell": {"a": 10.646, "b": 5.029, "c": 6.586, "beta": 123.82}, "sites": [["Co", "8f", 0.0666, 0.2391, 0.4964], ["Ge", "4e", 0, 0.6183, 0.25], ["Ge", "8f", 0.1856, 0.1031, 0.2807]], "relaxed_in": "r²SCAN", "starting_structure": "a calculated one from the Alexandria database"}, "values": {"plasma_frequency_eV": 1.66, "rms_fermi_velocity_1e5_m_per_s": 2.14, "resistivity_times_mean_free_path_1e-16_ohm_m2": 44.2, "lowest_plasma_frequency_eV": 1.47, "highest_plasma_frequency_eV": 1.79, "resistivity_times_mean_free_path_along_best_axis_1e-16_ohm_m2": 39.9, "resistivity_times_mean_free_path_along_worst_axis_1e-16_ohm_m2": 54.1, "spin_polarisation_of_current_percent": -9}, "ground_state": {"method": "r²SCAN", "program": "dft", "energy_above_hull_meV_per_atom": 99, "magnetic_order": "ferromagnetic", "kind_of_order_is_decided_in_this_method": false}, "notes_on_the_results": {"notes": ["The plasma frequency is 1.79 eV along a, 1.70 along b and 1.47 normal to the ab plane, with a root mean square of 1.66.", "The resistivity times λ is 39.9 × 10⁻¹⁶ Ω m² along a, 41.0 along b and 54.1 normal to the ab plane, with a harmonic mean of 44.2.", "The mean plasma frequency is 1.12 eV for the majority spin and 1.22 eV for the minority spin, which add in squares. In these sums the two spins have 0.24 and 0.09 states per eV and atom, with root-mean-square velocities of 1.70 and 3.00 × 10⁵ m/s. With one relaxation time, the current's spin polarisation is 9%, in favour of the minority spin.", "The remaining notes are on the crystal's structure and ground state.", "The magnetic order is undecided, since the lowest states are too close to rank with confidence. DFT often gives a metal weak moments that the real one lacks, so this one's may not be real."]}, "run_times": {"this_property": ["r²SCAN single point with band energies, 3 runs (10 atoms, 600 k-points, spin-polarised): from 26 s (bands at 144 k-points) to 40 s (bands at 396 k-points) on 16 vCPUs (AMD EPYC), summing to 1.7 min.", "BoltzTraP2, band interpolation and Boltzmann transport, 2 runs (10 atoms, 12 bands): 4 s (144 irreducible k-points) and 5 s (396 irreducible k-points) on 4 vCPUs (AMD EPYC).", "Together these used 28 vCPU-minutes."]}}